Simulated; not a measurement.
{"material": "amorphous SiO₂/largely crystalline HfO₂ with an oxide layer of 75% Y and 25% Ti", "family": "dipole layers between amorphous silica and largely crystalline hafnia", "design": {"dopant": "Ti", "codopant": "Y", "share": 75}, "added_cations_1e14_per_cm2": {"Ti": 1.81, "Y": 5.44}, "method": "Learned potentials made this structure. NEP89 quenched the two films, and PET-MAD relaxed them, and then, with every mass set to 25 u, melted the middle of the stack at 5000 K, held it at 3200 K for 4.5 ps, cooled it to 1400 K in 9 ps and then to 100 K, and relaxed it. r²SCAN at 500 eV (PAW, Γ point, dipole correction) then relaxed it for up to 12 steps, towards 0.12 eV/Å. Atoms tagged 0 stayed where the potentials put them, and those tagged 2 moved as one body. The undoped stacks' and crystalline oxides' values were calculated beforehand in the DFT code, with the same PAW files. A threshold shift is the vacuum step of a blank, which is the same stack with a layer of HfO₂, less this stack's.", "check_against_measurements": "This method missed its check: for six elements, differences between mean shifts were 0.32 V off, where 0.25 was allowed and predicting no change gives 0.44. That supports a large change's direction, and not its size. The other quantities are unchecked. Measured with Ti alone, in other stacks: about +0.25 V for 1 nm of its oxide (Maeng et al., Applied Physics Letters 96, 082905, 2010). Measured with Y alone, in other stacks: −0.14 V for 0.1 nm of its oxide, and −0.22 V for 0.7 nm (Zheng et al., IEEE Transactions on Electron Devices, 2022).", "limits": "There is no silicon channel, gate metal or fixed charge, and the layer was put at the interface by hand. The potentials have no explicit long-range electrostatics. PET-MAD's energies favour large dipoles more than r²SCAN's do, so it probably exaggerates differences between layers. The slab's free faces can set its gap. The melt's height is fixed by an assumed volume for each oxide, which the added thickness mostly repeats.", "note": "This is one small glass. Its step scatters from glass to glass by 0.6 to 1.2 V, depending on the layer, so only the mean of many is a prediction. A state's shares are as the DFT code divides it among the atoms, and another division would give other shares.", "zero_of_the_shifts": "The blank only adds HfO₂ to HfO₂, which should shift nothing, yet its vacuum step lies 0.26 ± 0.05 V from that of the stack with no layer, for an unknown cause. So the zero of these shifts is unsure by about that much, and those from the blank were mostly more negative than the measured ones. This layer's mean shift is negative from the blank and positive from the stack with no layer, so the calculation doesn't show which way it moves a threshold.", "threshold_shift_of_all_cells_V": {"mean": -0.217, "standard_error": 0.07, "cells": 128, "mean_from_the_stack_with_no_layer": 0.047}, "r2SCAN": {"vacuum_step_hafnia_less_silica_eV": -1.406, "slab_gap_eV": 3.731, "highest_filled_state_shares": {"O": 0.95, "Si": 0.02, "Hf": 0.01, "Y": 0.01, "Ti": 0.0}, "lowest_empty_state_shares": {"O": 0.22, "Si": 0.0, "Hf": 0.03, "Y": 0.01, "Ti": 0.74}, "threshold_shift_V": -0.22, "largest_force_left_eV_per_angstrom": 0.112, "dopants": {"Ti": {"effective_coordination_number": 3.89, "oxygen_bond_angstrom": 1.84, "share_of_its_oxygens_on_Si": 0.29, "share_of_its_oxygens_on_Hf": 0.29}, "Y": {"effective_coordination_number": 4.96, "oxygen_bond_angstrom": 2.255, "share_of_its_oxygens_on_Si": 0.62, "share_of_its_oxygens_on_Hf": 0.38}}, "Si_O_Si_bridges": 39, "oxygens_on_one_Si": 18, "O_O_bonds": 0}, "structure_from_the_learned_potentials": {"cell_angstrom": [10.5, 10.5, 29.0], "elements": "O O O Si O Si Si Si O O O O O O Si O Si Si O O O O O O Si O Si O O Si Si Si O Si O O O Si Si O O O O O O O O Si O O O Si O Si O O O O O O Si O Si O Si O Si O Si O Si O O O O O O O Hf O O O O O O Hf Hf Hf O Hf O Hf O O Hf O O O O O O O O O O Hf O O Hf O O O O Hf O Hf Hf O O O O Hf O Hf O O Hf O O O Hf Hf O O Hf Hf Hf Hf O Hf Hf O O Hf Y O Ti Y Ti O Y O Y Y O O O O O O O O O Y O", "tags": "101000111111111001111000110001010101111100111011101011100000001001110000112112112122122211111222121211211222112211112222212112211111212222212221111111111111111111111", "positions_angstrom": [[6.072, 7.506, 11.302], [4.009, 0.845, 5.696], [10.252, 3.773, 13.282], [4.506, 9.771, 5.811], [3.148, 3.468, 6.163], [2.521, 4.906, 6.76], [3.035, 5.02, 9.712], [9.256, 2.966, 9.231], [3.58, 0.923, 10.419], [6.397, 4.124, 12.302], [8.076, 3.034, 14.588], [10.066, 9.157, 12.553], [1.638, 5.62, 10.185], [7.451, 9.588, 12.028], [6.164, 9.732, 16.518], [4.399, 2.02, 8.056], [7.486, 9.611, 6.002], [4.158, 2.231, 9.64], [4.741, 9.675, 12.119], [2.074, 10.291, 12.202], [2.448, 4.173, 16.847], [7.993, 0.663, 5.861], [10.472, 0.589, 6.245], [8.596, 8.468, 5.588], [6.054, 9.142, 11.325], [6.634, 5.245, 9.959], [9.773, 7.464, 6.144], [3.448, 8.718, 5.1], [9.188, 4.302, 8.273], [3.655, 0.38, 11.97], [3.411, 1.947, 6.758], [6.625, 3.788, 10.723], [0.634, 7.739, 5.254], [9.667, 2.804, 14.56], [2.069, 1.305, 7.417], [1.242, 9.154, 14.47], [1.66, 7.516, 12.307], [8.97, 9.738, 11.426], [0.869, 6.759, 11.044], [8.134, 3.252, 10.44], [2.666, 6.396, 6.052], [0.243, 10.16, 8.641], [8.953, 8.876, 10.026], [3.112, 3.42, 9.981], [10.344, 3.273, 15.972], [9.349, 5.873, 6.071], [5.923, 9.732, 9.807], [1.215, 8.978, 12.899], [0.835, 7.997, 9.995], [8.902, 1.745, 8.139], [4.022, 1.606, 12.924], [9.834, 4.478, 6.785], [4.196, 5.886, 10.437], [9.492, 6.329, 15.681], [0.132, 2.803, 10.016], [1.863, 9.152, 6.94], [10.144, 7.732, 7.721], [6.03, 9.548, 5.229], [9.42, 3.087, 5.979], [0.948, 4.583, 6.934], [9.185, 1.55, 6.539], [3.348, 5.159, 8.117], [5.633, 6.512, 10.082], [7.209, 9.273, 7.565], [2.166, 7.961, 5.825], [9.725, 7.805, 16.37], [10.244, 8.674, 9.045], [5.593, 2.674, 10.227], [1.078, 0.036, 7.301], [4.611, 9.432, 7.408], [5.838, 8.989, 8.363], [5.655, 7.423, 8.752], [7.503, 10.284, 15.791], [3.025, 5.567, 14.733], [1.82, 4.231, 23.848], [3.233, 0.774, 20.078], [8.463, 4.38, 19.469], [4.259, 0.722, 23.898], [10.012, 0.689, 18.566], [8.571, 2.335, 17.948], [1.855, 2.484, 21.891], [2.174, 3.031, 14.381], [1.819, 0.731, 23.844], [7.072, 7.726, 23.849], [0.726, 0.756, 20.232], [5.697, 4.225, 22.375], [0.448, 4.228, 22.372], [8.365, 5.974, 23.472], [3.262, 4.296, 19.513], [7.313, 2.538, 19.754], [8.438, 7.444, 19.593], [2.012, 5.926, 19.748], [5.722, 5.768, 18.247], [4.262, 4.224, 23.899], [5.696, 0.723, 22.376], [9.509, 0.727, 23.9], [8.565, 6.355, 14.384], [1.857, 9.476, 21.89], [8.879, 9.514, 18.318], [9.512, 4.226, 23.898], [0.079, 0.569, 16.614], [0.681, 5.971, 18.129], [9.828, 2.479, 22.082], [3.246, 7.575, 19.869], [8.903, 5.396, 16.885], [8.363, 9.474, 23.474], [9.833, 9.479, 22.085], [4.58, 2.474, 22.085], [7.489, 9.467, 19.803], [3.343, 6.433, 17.568], [7.107, 5.976, 21.889], [9.831, 5.976, 22.079], [0.696, 7.648, 20.24], [4.404, 4.119, 17.684], [5.961, 7.771, 20.098], [9.88, 4.079, 18.04], [8.362, 2.476, 23.475], [4.581, 9.473, 22.082], [7.108, 9.47, 21.892], [7.071, 4.228, 23.845], [1.821, 7.725, 23.842], [4.677, 0.754, 18.61], [1.858, 5.973, 21.886], [10.076, 7.833, 18.453], [0.738, 4.228, 20.206], [4.582, 5.974, 22.082], [0.446, 0.73, 22.375], [5.967, 0.773, 20.222], [3.683, 9.5, 18.312], [6.07, 4.164, 20.352], [2.244, 9.416, 19.825], [2.114, 2.533, 19.788], [9.513, 7.724, 23.895], [8.468, 0.801, 20.02], [0.448, 7.725, 22.37], [5.7, 7.723, 22.375], [3.112, 5.973, 23.471], [3.111, 2.475, 23.474], [4.261, 7.723, 23.899], [7.056, 5.872, 19.775], [3.113, 9.472, 23.473], [7.105, 2.474, 21.892], [7.068, 0.725, 23.845], [4.754, 7.724, 18.307], [8.506, 5.119, 12.701], [6.276, 9.705, 18.224], [2.162, 5.832, 16.275], [0.538, 1.86, 11.855], [1.578, 4.629, 13.764], [10.172, 1.349, 14.043], [6.866, 2.17, 16.214], [2.618, 4.504, 12.408], [9.746, 9.816, 15.14], [4.351, 3.613, 13.616], [3.348, 2.179, 17.969], [0.727, 2.483, 18.304], [0.877, 9.396, 18.399], [5.205, 0.576, 16.476], [0.526, 5.848, 15.224], [5.894, 2.603, 18.246], [9.406, 0.742, 11.24], [5.112, 3.573, 15.82], [10.001, 6.144, 11.594], [1.706, 2.028, 16.272], [5.499, 8.276, 16.413]]}, "structure_after_r2SCAN": {"cell_angstrom": [10.5, 10.5, 29.0], "elements": "O O O Si O Si Si Si O O O O O O Si O Si Si O O O O O O Si O Si O O Si Si Si O Si O O O Si Si O O O O O O O O Si O O O Si O Si O O O O O O Si O Si O Si O Si O Si O Si O O O O O O O Hf O O O O O O Hf Hf Hf O Hf O Hf O O Hf O O O O O O O O O O Hf O O Hf O O O O Hf O Hf Hf O O O O Hf O Hf O O Hf O O O Hf Hf O O Hf Hf Hf Hf O Hf Hf O O Hf Y O Ti Y Ti O Y O Y Y O O O O O O O O O Y O", "tags": "101000111111111001111000110001010101111100111011101011100000001001110000112112112122122211111222121211211222112211112222212112211111212222212221111111111111111111111", "positions_angstrom": [[6.163, 7.446, 11.268], [4.009, 0.845, 5.696], [10.494, 3.623, 13.163], [4.506, 9.771, 5.811], [3.148, 3.468, 6.163], [2.521, 4.906, 6.76], [3.07, 4.982, 9.713], [9.298, 2.956, 9.208], [3.635, 0.872, 10.389], [6.502, 4.09, 12.258], [8.352, 2.878, 14.451], [10.191, 9.078, 12.514], [1.643, 5.53, 10.149], [7.536, 9.534, 12.032], [6.472, 9.489, 16.335], [4.399, 2.02, 8.056], [7.486, 9.611, 6.002], [4.209, 2.197, 9.639], [4.823, 9.575, 12.094], [2.187, 10.178, 12.107], [2.76, 3.907, 16.715], [7.993, 0.663, 5.861], [10.472, 0.589, 6.245], [8.596, 8.468, 5.588], [6.151, 9.078, 11.309], [6.618, 5.183, 9.873], [9.773, 7.464, 6.144], [3.448, 8.718, 5.1], [9.188, 4.302, 8.273], [3.761, 0.29, 11.926], [3.411, 1.947, 6.758], [6.677, 3.758, 10.674], [0.634, 7.739, 5.254], [9.945, 2.643, 14.44], [2.069, 1.305, 7.417], [1.47, 8.99, 14.366], [1.735, 7.39, 12.21], [9.056, 9.691, 11.433], [0.882, 6.692, 10.967], [8.198, 3.238, 10.431], [2.666, 6.396, 6.052], [0.243, 10.16, 8.641], [9.004, 8.834, 10.036], [3.16, 3.377, 9.959], [10.619, 3.085, 15.859], [9.349, 5.873, 6.071], [5.986, 9.714, 9.811], [1.356, 8.863, 12.802], [0.894, 7.955, 9.94], [8.902, 1.745, 8.139], [4.158, 1.505, 12.87], [9.834, 4.478, 6.785], [4.217, 5.88, 10.418], [9.781, 6.123, 15.592], [0.192, 2.759, 9.947], [1.863, 9.152, 6.94], [10.144, 7.732, 7.721], [6.03, 9.548, 5.229], [9.42, 3.087, 5.979], [0.948, 4.583, 6.934], [9.185, 1.55, 6.539], [3.348, 5.159, 8.117], [5.663, 6.479, 10.054], [7.209, 9.273, 7.565], [2.166, 7.961, 5.825], [10.024, 7.612, 16.228], [10.276, 8.66, 9.04], [5.653, 2.616, 10.22], [1.078, 0.036, 7.301], [4.611, 9.432, 7.408], [5.838, 8.989, 8.363], [5.655, 7.423, 8.752], [7.794, 10.077, 15.604], [3.305, 5.353, 14.629], [2.218, 3.96, 23.672], [3.605, 0.509, 19.911], [8.837, 4.1, 19.353], [4.657, 0.451, 23.722], [10.362, 0.448, 18.418], [8.911, 2.092, 17.801], [2.253, 2.214, 21.715], [2.384, 2.898, 14.249], [2.217, 0.46, 23.668], [7.47, 7.455, 23.673], [1.106, 0.486, 20.063], [6.095, 3.954, 22.199], [0.847, 3.957, 22.197], [8.763, 5.704, 23.297], [3.632, 4.024, 19.372], [7.666, 2.275, 19.576], [8.815, 7.188, 19.444], [2.397, 5.667, 19.591], [6.122, 5.505, 18.079], [4.66, 3.953, 23.723], [6.094, 0.453, 22.2], [9.908, 0.456, 23.724], [8.8, 6.099, 14.344], [2.255, 9.205, 21.714], [9.246, 9.262, 18.17], [9.911, 3.955, 23.722], [0.398, 0.363, 16.473], [1.093, 5.749, 17.949], [10.226, 2.208, 21.907], [3.63, 7.3, 19.692], [9.248, 5.243, 16.868], [8.761, 9.203, 23.298], [10.231, 9.208, 21.909], [4.978, 2.203, 21.909], [7.842, 9.219, 19.622], [3.759, 6.092, 17.424], [7.505, 5.706, 21.713], [10.229, 5.706, 21.903], [1.082, 7.385, 20.069], [4.739, 3.885, 17.544], [6.34, 7.516, 19.911], [10.23, 3.826, 17.909], [8.76, 2.205, 23.299], [4.98, 9.202, 21.906], [7.506, 9.2, 21.716], [7.47, 3.957, 23.669], [2.219, 7.454, 23.666], [5.022, 0.493, 18.437], [2.256, 5.702, 21.71], [10.432, 7.582, 18.295], [1.108, 3.976, 20.025], [4.98, 5.703, 21.906], [0.844, 0.459, 22.199], [6.336, 0.495, 20.044], [4.059, 9.219, 18.161], [6.438, 3.904, 20.174], [2.613, 9.147, 19.644], [2.482, 2.262, 19.608], [9.911, 7.453, 23.719], [8.833, 0.546, 19.866], [0.847, 7.454, 22.194], [6.098, 7.452, 22.199], [3.511, 5.702, 23.295], [3.51, 2.205, 23.298], [4.66, 7.452, 23.723], [7.453, 5.604, 19.6], [3.511, 9.202, 23.297], [7.503, 2.204, 21.716], [7.467, 0.454, 23.669], [5.135, 7.436, 18.136], [8.673, 4.901, 12.648], [6.648, 9.488, 18.027], [2.464, 5.575, 16.197], [0.718, 1.751, 11.714], [1.804, 4.494, 13.643], [10.454, 1.194, 13.936], [7.148, 1.931, 16.036], [2.842, 4.428, 12.292], [9.996, 9.626, 15.04], [4.567, 3.536, 13.551], [3.684, 1.919, 17.801], [1.078, 2.226, 18.149], [1.245, 9.134, 18.222], [5.496, 0.32, 16.303], [0.81, 5.644, 15.127], [6.23, 2.346, 18.077], [9.484, 0.698, 11.253], [5.415, 3.341, 15.684], [10.0, 6.098, 11.496], [2.013, 1.802, 16.093], [5.834, 8.021, 16.244]]}, "run_times": ["melt and quench of 2 cells with the learned potential PET-MAD, 64 runs (165 atoms): 2,120 to 9,281 s each on 4 vCPUs (AMD EPYC, Intel Xeon).", "r²SCAN relaxation, 128 runs (165 atoms): 113 to 1,138 s each on 16 vCPUs (AMD EPYC, Intel Xeon).", "HSE06 single point, 4 runs (165 atoms): 720 to 931 s each on 16 vCPUs (Intel Xeon)."]}